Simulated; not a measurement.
{"formula": "Cs2FeGaS4", "space_group": "C2", "property": "refractive index and optical absorption", "method": {"name": "r²SCAN+rVV10 by independent particles, moved to HSE06's gap, without excitons, local fields, phonons or spin–orbit coupling", "program": "dft", "known_error": "We have no test on magnets, and in our tests on 54 other crystals with direct gaps over 1.2 eV, it missed the refractive index measured below the gap by 3% on average."}, "notes": ["In a magnet one shift for all transitions is crude, and those within an ion's own shell, which colour many such crystals, are missing.", "HSE06 can open a false gap in a magnetic chalcogenide, pnictide or intermetallic compound of V, Cr, Fe, Co or Ni that is really a metal, or make a real gap far too wide: in one of our tests three times the measured one.", "The onsets share the error of HSE06's gap. In our tests on 44 magnetic insulators of 3d metals, HSE06 missed the measured gap, mostly an edge of absorption, by 0.7 eV on average, and was usually too wide.", "The remaining notes are on the crystal's structure and ground state.", "Without a U, the gap in r²SCAN+rVV10 of a compound with moments on an open d shell can be several times too narrow.", "r²SCAN+rVV10 can choose the wrong magnetic order, or give one to a crystal that really has none."], "values": {"refractive_index_at_long_wavelengths": 2.02, "electronic_permittivity": 4.1, "refractive_index_at_589_nm": 2.12, "refractive_index_at_589_nm_by_polarisation": {"along b": 2.04, "perpendicular to the bc plane": 2.04, "along c": 2.27}, "birefringence_at_long_wavelengths": 0.179, "birefringence_at_589_nm": 0.232, "abbe_number": 12, "onset_of_direct_absorption_at_1_per_μm_eV": 3.0, "onset_above_band_gap_eV": 0.04, "onset_of_direct_absorption_at_10_per_μm_eV": 3.4, "direct_absorption_at_589_nm_per_μm": 0, "efficiency_of_an_ideal_solar_cell_0.5_μm_thick_by_direct_absorption_percent": 4.3}, "structure": {"cell": {"a": 7.36, "b": 12.17, "c": 5.773, "beta": 112.72}, "sites": [["Cs", "2a", 0, 0, 0], ["Cs", "2b", 0, 0.2905, 0.5], ["Fe", "2a", 0, 0.6426, 0], ["Ga", "2b", 0, 0.6484, 0.5], ["S", "4c", 0.1843, 0.5433, 0.3452], ["S", "4c", 0.1847, 0.7475, 0.8454]], "relaxed_in": "r²SCAN+rVV10", "starting_structure": "a calculated one from the Alexandria database"}, "ground_state": {"method": "r²SCAN+rVV10", "program": "dft", "energy_above_hull_meV_per_atom": 60, "magnetic_order": "antiferromagnetic"}, "notes_on_the_results": {"notes": ["Every transition is moved up by 1.30 eV, which makes the least direct gap 2.97 eV, as in HSE06. That is also its band gap, to within 0.02 eV.", "The transition across r²SCAN+rVV10's least direct gap is forbidden or nearly so: its Kane energy 2|p|²/m is under 0.01 eV. No transition at that point up to 3.0 eV higher has a mean Kane energy of 1 eV.", "Some polarisation reaches 1 per μm at 2.98 eV, and at 3.08 eV all of them do, a spread of 0.11 eV. The first polarisation lies at 37° from c and the last at 9° from c, 46° apart. In between, the strongest absorption falls back to 1.8 per μm, at 3.05 eV.", "Up to 10 eV, the mean ε₂, smoothed by 0.1 eV, has peaks of 2.9 at 3.5 eV, 2.2 at 4.5 eV and 5.9 at 8.1 eV.", "Sunlight (AM1.5G) offers 2.1 mA/cm² above the band gap of 2.95 eV, of which a film 500 nm thick on a mirror, with no reflection at its front, absorbs 1.8. With only the radiative loss of a perfect absorber with that gap, a film's efficiency would be 4.3%."]}, "run_times": {"this_property": ["HSE06 single point with band energies (16 atoms, 18 k-points, bands at 8 k-points, spin-polarised): 88 s on 16 vCPUs (Intel Xeon).", "r²SCAN+rVV10 single point with independent-particle optics (16 atoms, 80 k-points, 165 bands, k·p interpolation between the k-points, spin-polarised): 2.1 min on 16 vCPUs (Intel Xeon).", "r²SCAN+rVV10 single point with independent-particle optics (16 atoms, 80 k-points, 1 k-point for the optics, 41 empty bands, spin-polarised): 53 s on 16 vCPUs (Intel Xeon).", "Together these used 72 vCPU-minutes."]}}